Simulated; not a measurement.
{"series": "Guests put into the same voids of amorphous Pd₈₀Si₂₀, in which only the guest changes", "guest": "B", "host": "amorphous Pd₈₀Si₂₀", "what": "One extra B atom, put in turn into each cell's roomiest void and the roomiest that lies 4.5 Å or more from that, and the lowest way that was found out of the place in which it comes to rest. That can be the site of a host atom, which it has pushed away. These are single hops, often uphill or with neighbours moving too, and not a path across the film.", "method": "Plane-wave PAW DFT in our DFT code, in neutral cells at the host's own lattice, with a Gaussian smearing of 0.1 eV and no vibrational terms. r²SCAN relaxed the atoms to about 0.025 eV/Å, and ran climbing-image elastic bands to 0.06, at the one k-point (¼, ¼, ¼) and without the program's default test that a top has only one unstable direction. Its energies are single points with a search for lower electronic states, on a shifted 2×2×2 mesh, with a smooth cutoff centred on 510 eV, and are extrapolated to no smearing. PBEsol and RPBE have the same structures, scaled to the host's volume in that functional, with no relaxation or search of their own, so a very low barrier can come out negative. They start from r²SCAN's state, or for a foreign guest from V to Ni afresh, with a moment on it.", "search": "The learned potential PET-MAD-S 1.6 let the guest fall, up to six times, to any lower state that it found within 2 Å or behind a barrier under 0.3 eV. It then pulled it in up to 16 directions until it rested in a well 2 Å or more away, and relaxed up to six of those paths. r²SCAN ran up to four of the lowest. From r²SCAN's start, another learned potential then made bands to up to 32 points around the guest, and r²SCAN ran up to three of the lowest. Where r²SCAN met a lower start, both searches proposed again from there, for up to six rounds in all. r²SCAN's lowest band from the last start that moves the guest 1.8 Å or more is given, with any that ends in a well preferred.", "definitions": "The solution energy is the cell's with the guest, less the host's and that of an atom of the guest's element. Where the host relaxed to a lower state once the guest was taken out, that state is the reference (host_settled_by_eV). The barrier is the path's top over its start, and the top over the element is the sum of those two. Any settling of the glass along the path counts in its top and end. An element's reference is its crystal, relaxed in each functional: α-rhombohedral B. A rate is (kT/h) exp(−barrier/kT), with that prefactor assumed, for a guest that is already at the start. It ignores the hop back, and so is no rate of diffusion. Neighbours lie within 0.45 Å of the sum of the two covalent radii. Charges and volumes are Bader's, and are null where the program warned of unstable basins at or beside the guest, and for Be, whose charges proved erratic. Moments are Hirshfeld's, and in a host that is otherwise no magnet a small one on the cell alone may be an artefact. atoms_near lists those within 3.6 Å of the guest, by their x, y and z from it in Å. band is at the one k-point, and gives each image's distance of the guest from its start in Å, and its energy in eV. Of the other bands, an unfinished one was usually stopped as too high, so its top is no saddle, and one to no well ends under 0.05 eV below its top. band's_warnings are the program's own codes. estimated_change_at_a_relaxed_volume_eV comes from the pressures and the bulk modulus, and isn't included in any value.", "lab_check": "This missed its check. In 16 scored cases in Pd–Cu–Si and Fe–Ni–B glasses, the main method's mean barrier was on average 58% from the measured activation energy of diffusion (as tabulated by Faupel et al., Rev. Mod. Phys., 2003), and too low in all, where our mark was 25%. So these single hops' barriers and rates shouldn't be taken for those of long-range diffusion. Changes between guests in one glass were off by a mean of 0.84 eV, or 95% of their measured size, and 29 of the 45 over 0.3 eV had the right sign. No solution energy was checked.", "known_errors": "Sites differ, so in nitrides and carbides a case's mean solution energy has a standard error of about 0.24 eV (34% of its typical size), and its mean barrier one of 0.23 eV (18%). In other hosts those are 0.16 eV (26%) and 0.18 eV (16%). A missed path leaves a barrier too high, and a missed site leaves a solution energy too high and usually its barrier too low. A settling of the glass that no run exposed counts as binding, and leaves a solution energy too low. The later rounds of the search lowered the first round's top by over 0.1 eV in 161 of 791 voids. In 5% of hops the motion across the top is chiefly the host's, so the barrier of the guest's own step may differ. In 15 cases, a search twice as hard from another seed moved 90 solution energies by a mean of 0.24 eV (31% of their mean size): 22 down and 14 up by over 0.1 eV, and at worst by 2.0. It moved 88 barriers by a mean of 0.29 eV (22% of their mean size): 22 down and 24 up by over 0.1 eV, and at worst by 2.5. It moved those 15 cases' mean barriers by a mean of 0.16 eV (12% of their mean size). Going from the one k-point to the mesh moved 1309 barriers of voids and vacancies by a mean of 0.05 eV (5% of their mean size), and a 3×3×3 mesh then moved 16 voids' barriers by a mean of 0.02 eV (1% of their mean size). VASP's r²SCAN, on the same structures, differed from 23 barriers by a mean of 0.005 eV (0.5% of their mean size). The test of a top's order left 13 voids' barriers unchanged, 12 of them in metallic glasses. Three more, in trial cells of nitrides, gave no comparison, as the repeat found a lower start. No larger cell was tried.", "the_host": {"cells": "3 periodic cells with no surface, chosen from four or five for a low energy and no strong Bragg peak, though so small a cell can be partly ordered or demixed. Learned potentials quenched them from the melt (NEP89, under 1 GPa, at about 2 and 8 K/ps). The learned PET-MAD-S 1.6 annealed each briefly and kept whichever of 490 or more local disturbances, swaps of unlike atoms among them, lowered it, and r²SCAN relaxed it to about zero stress. Such a glass can still settle further, and a deposited film can be more porous, less pure or crystalline.", "atoms_in_a_cell": {"Pd": 80, "Si": 20}, "in_r²SCAN_without_spin": {"density_g_cm3": 10.2, "one_cell's_rough_bulk_modulus_GPa": 170, "states_at_the_Fermi_level_per_eV_and_atom": 0.42, "mean_Bader_charges_e": {"Pd": -0.27, "Si": 1.08}}}, "over_the_voids": {"solution_energy_eV": {"count": 6, "mean": {"r²SCAN": -0.21, "RPBE": -0.22}, "r²SCAN's_range": [-0.56, -0.07], "r²SCAN's_standard_error": 0.07, "methods'_agreement_beyond_0.05_eV": {"on_each_member's_sign": {"agree": 6, "disagree": 0}, "on_each_pair's_order": {"agree": 10, "disagree": 0, "too_close_to_tell": 5}}}, "barrier_eV": {"count": 6, "mean": {"r²SCAN": 0.56, "PBEsol": 0.62, "RPBE": 0.52}, "r²SCAN's_range": [0.32, 0.76], "r²SCAN's_standard_error": 0.07, "methods'_agreement_beyond_0.05_eV": {"on_each_member's_sign": {"agree": 6, "disagree": 0}, "on_each_pair's_order": {"agree": 13, "disagree": 0, "too_close_to_tell": 2}}}, "top_over_the_element_eV": {"count": 6, "mean": {"r²SCAN": 0.35, "PBEsol": 0.17, "RPBE": 0.3}, "r²SCAN's_range": [0.15, 0.58], "r²SCAN's_standard_error": 0.06, "methods'_agreement_beyond_0.05_eV": {"on_each_member's_sign": {"agree": 5, "disagree": 1}, "on_each_pair's_order": {"agree": 11, "disagree": 0, "too_close_to_tell": 4}}}}, "voids": [{"cell": 1, "solution_energy_eV": {"r²SCAN": -0.15, "PBEsol": -0.4, "RPBE": -0.18}, "barrier_eV": {"r²SCAN": 0.49, "PBEsol": 0.56, "RPBE": 0.47}, "top_over_the_element_eV": {"r²SCAN": 0.34, "PBEsol": 0.16, "RPBE": 0.28}, "end_over_start_eV": {"r²SCAN": -0.03, "PBEsol": 0.09, "RPBE": 0.01}, "log10_of_the_hop's_rate_per_s": {"100 °C": {"r²SCAN": 6.3, "PBEsol": 5.4, "RPBE": 6.6, "spread": 1.2}, "400 °C": {"r²SCAN": 9.5, "PBEsol": 9.0, "RPBE": 9.7, "spread": 0.7}}, "in_r²SCAN": {"start's_distance_from_the_void_Å": 3.4, "at_the_start": {"neighbours": {"Pd": {"count": 6, "shortest_Å": 2.06, "mean_Å": 2.17}}, "charge_e": 0.27, "volume_Å³": 6.5, "moment_μB": 0.0, "atoms_near": "Pd 1.55 -0.13 -1.35; Pd -1.14 0.19 1.79; Pd -1.84 -0.55 -0.95; Pd 1.61 -0.35 1.42; Pd 0.81 2.09 0.22; Pd 0.10 -2.25 0.01; Si -1.84 1.74 -0.01; Pd -0.64 1.47 -2.21; Si 3.08 1.11 0.35; Pd -0.22 -1.47 -3.01; Pd -2.45 -2.31 1.05"}, "host_atoms_displaced_over_1_Å_at_the_start": {}, "rise_in_the_cell's_pressure_on_insertion_GPa": 0.71, "estimated_change_at_a_relaxed_volume_eV": {"solution_energy": -0.01, "barrier": -0.01}, "at_the_top": {"neighbours": {"Pd": {"count": 5, "shortest_Å": 1.97, "mean_Å": 2.1}}, "charge_e": 0.51, "volume_Å³": 6.2, "moment_μB": 0.0, "atoms_near": "Pd -1.91 0.31 0.36; Pd -0.14 -0.43 -1.93; Pd 1.82 0.82 0.00; Pd 0.41 -1.22 1.65; Pd -0.44 2.25 -0.83; Si 1.66 -1.87 -0.28; Pd -1.58 -2.39 -0.04; Si -1.54 2.65 1.33; Pd -0.77 1.11 3.08; Pd 1.90 0.68 2.80; Pd -2.20 -1.36 2.47"}, "moving_most_across_the_top": "the guest", "at_the_end": {"neighbours": {"Pd": {"count": 6, "shortest_Å": 2.02, "mean_Å": 2.14}}, "charge_e": 0.4, "volume_Å³": 6.3, "moment_μB": 0.0}, "jump_Å": 3.89, "neighbours_left_behind": 5, "other_atoms_that_moved_over_1_Å": [], "band": [[0.0, 0.0], [0.5, 0.1], [1.2, 0.43], [1.3, 0.47], [1.7, 0.54], [2.1, 0.37], [2.5, 0.5], [3.0, 0.46], [3.5, 0.28], [3.8, 0.1], [3.9, 0.06]], "other_bands'_tops_eV": ["0.54", "0.54", "0.65 (unfinished)", "0.71 (unfinished)", "0.76 (unfinished)"], "moved_with_spin": false, "rise_in_the_cell's_pressure_from_start_to_top_GPa": 0.22}}, {"cell": 1, "solution_energy_eV": {"r²SCAN": -0.11, "PBEsol": -0.28, "RPBE": -0.13}, "barrier_eV": {"r²SCAN": 0.44, "PBEsol": 0.51, "RPBE": 0.38}, "top_over_the_element_eV": {"r²SCAN": 0.33, "PBEsol": 0.23, "RPBE": 0.25}, "end_over_start_eV": {"r²SCAN": 0.34, "PBEsol": 0.31, "RPBE": 0.27}, "log10_of_the_hop's_rate_per_s": {"100 °C": {"r²SCAN": 7.0, "PBEsol": 6.0, "RPBE": 7.7, "spread": 1.7}, "400 °C": {"r²SCAN": 9.9, "PBEsol": 9.3, "RPBE": 10.3, "spread": 1.0}}, "in_r²SCAN": {"start's_distance_from_the_void_Å": 0.3, "at_the_start": {"neighbours": {"Pd": {"count": 6, "shortest_Å": 2.08, "mean_Å": 2.17}}, "charge_e": 0.22, "volume_Å³": 6.7, "moment_μB": 0.0, "atoms_near": "Pd 0.31 -1.12 -1.72; Pd 0.62 2.04 -0.32; Pd 2.12 -0.41 0.15; Pd 0.05 0.74 2.03; Pd -0.08 -1.92 1.04; Pd -1.72 0.60 -1.35; Si -2.16 -0.10 1.18; Pd -2.51 -1.85 -0.54; Pd -2.14 2.29 0.82; Si -1.06 2.77 -1.79; Si 0.73 -1.19 3.24"}, "host_atoms_displaced_over_1_Å_at_the_start": {}, "rise_in_the_cell's_pressure_on_insertion_GPa": 0.86, "estimated_change_at_a_relaxed_volume_eV": {"solution_energy": -0.02, "barrier": -0.02}, "at_the_top": {"neighbours": {"Pd": {"count": 5, "shortest_Å": 2.03, "mean_Å": 2.07}}, "charge_e": 0.41, "volume_Å³": 6.4, "moment_μB": 0.0, "atoms_near": "Pd 0.73 -1.53 -1.12; Pd -1.80 -0.11 0.93; Pd 1.79 0.93 -0.40; Pd -1.01 1.14 -1.44; Pd 1.04 -1.09 1.51; Pd -0.03 2.00 1.95; Si 0.19 2.86 -0.25; Si -1.10 -2.12 2.00; Pd -1.73 -2.69 -0.34; Si 2.24 1.04 2.14; Pd 0.92 0.46 -3.18"}, "moving_most_across_the_top": "the guest", "at_the_end": {"neighbours": {"Pd": {"count": 6, "shortest_Å": 2.05, "mean_Å": 2.13}}, "charge_e": 0.3, "volume_Å³": 6.2, "moment_μB": 0.0}, "jump_Å": 2.69, "neighbours_left_behind": 3, "other_atoms_that_moved_over_1_Å": [], "band": [[0.0, 0.0], [0.3, 0.11], [0.7, 0.19], [1.3, 0.25], [1.5, 0.17], [1.2, 0.25], [1.3, 0.27], [1.8, 0.4], [2.3, 0.43], [2.6, 0.36], [2.7, 0.31]], "other_bands'_tops_eV": ["0.43", "0.45", "0.69 (unfinished)", "0.76 (unfinished)", "0.79 (unfinished)"], "moved_with_spin": false, "rise_in_the_cell's_pressure_from_start_to_top_GPa": 0.35}}, {"cell": 2, "solution_energy_eV": {"r²SCAN": -0.56, "PBEsol": -0.82, "RPBE": -0.54}, "barrier_eV": {"r²SCAN": 0.7, "PBEsol": 0.72, "RPBE": 0.67}, "top_over_the_element_eV": {"r²SCAN": 0.15, "PBEsol": -0.1, "RPBE": 0.13}, "end_over_start_eV": {"r²SCAN": 0.44, "PBEsol": 0.58, "RPBE": 0.36}, "log10_of_the_hop's_rate_per_s": {"100 °C": {"r²SCAN": 3.4, "PBEsol": 3.1, "RPBE": 3.9, "spread": 0.8}, "400 °C": {"r²SCAN": 7.9, "PBEsol": 7.7, "RPBE": 8.2, "spread": 0.5}}, "in_r²SCAN": {"start's_distance_from_the_void_Å": 4.5, "at_the_start": {"neighbours": {"Pd": {"count": 7, "shortest_Å": 2.02, "mean_Å": 2.23}}, "charge_e": 0.32, "volume_Å³": 6.5, "moment_μB": 0.0, "atoms_near": "Pd -0.79 -1.65 0.85; Pd 1.47 1.32 -0.66; Pd -0.49 1.59 1.35; Pd -0.67 -0.66 -1.95; Pd 1.44 -0.32 1.66; Pd 1.72 -1.45 -0.80; Pd -2.51 0.51 -0.27; Si -0.03 1.54 -2.68; Pd -1.06 3.06 -1.00; Pd -2.56 0.05 2.33; Si 2.44 1.84 1.71; Pd -0.45 -3.38 -1.15"}, "host_atoms_displaced_over_1_Å_at_the_start": {}, "rise_in_the_cell's_pressure_on_insertion_GPa": 0.59, "estimated_change_at_a_relaxed_volume_eV": {"solution_energy": -0.01, "barrier": 0.0}, "at_the_top": {"neighbours": {"Pd": {"count": 6, "shortest_Å": 2.01, "mean_Å": 2.2}}, "charge_e": 0.36, "volume_Å³": 6.7, "moment_μB": 0.0, "atoms_near": "Pd -1.54 -0.28 1.26; Pd 1.98 -0.23 -0.36; Pd -1.26 0.40 -1.62; Pd 0.60 2.13 -0.24; Pd 0.92 0.46 2.08; Pd -1.06 -2.19 -0.62; Pd 0.99 -2.30 1.08; Pd 1.20 1.12 -2.70; Pd 0.87 -1.65 -2.60; Pd -0.98 2.58 1.96; Pd -3.03 1.75 0.08"}, "moving_most_across_the_top": "the guest", "at_the_end": {"neighbours": {"Pd": {"count": 6, "shortest_Å": 2.02, "mean_Å": 2.12}}, "charge_e": 0.33, "volume_Å³": 6.3, "moment_μB": 0.0}, "jump_Å": 2.15, "neighbours_left_behind": 4, "other_atoms_that_moved_over_1_Å": [], "band": [[0.0, 0.0], [0.2, 0.05], [0.3, 0.17], [0.8, 0.38], [1.3], [2.0, 0.27], [2.1, 0.21]], "other_bands'_tops_eV": ["0.45", "0.45", "0.59", "0.79", "0.40 (to no well)"], "moved_with_spin": false, "rise_in_the_cell's_pressure_from_start_to_top_GPa": 0.11}}, {"cell": 2, "solution_energy_eV": {"r²SCAN": -0.07, "PBEsol": -0.27, "RPBE": -0.08}, "barrier_eV": {"r²SCAN": 0.32, "PBEsol": 0.4, "RPBE": 0.28}, "top_over_the_element_eV": {"r²SCAN": 0.25, "PBEsol": 0.13, "RPBE": 0.2}, "end_over_start_eV": {"r²SCAN": -0.1, "PBEsol": -0.1, "RPBE": -0.11}, "log10_of_the_hop's_rate_per_s": {"100 °C": {"r²SCAN": 8.5, "PBEsol": 7.5, "RPBE": 9.2, "spread": 1.7}, "400 °C": {"r²SCAN": 10.7, "PBEsol": 10.2, "RPBE": 11.1, "spread": 0.9}}, "in_r²SCAN": {"start's_distance_from_the_void_Å": 0.4, "at_the_start": {"neighbours": {"Pd": {"count": 6, "shortest_Å": 2.09, "mean_Å": 2.19}, "Si": {"count": 1, "shortest_Å": 2.39, "mean_Å": 2.39}}, "charge_e": 0.23, "volume_Å³": 6.8, "moment_μB": 0.0, "atoms_near": "Pd 0.35 1.85 -0.89; Pd 2.07 -0.37 0.15; Pd -0.36 -0.67 -1.97; Pd -2.08 0.40 0.01; Pd -0.10 1.27 1.84; Si 0.58 -1.07 2.06; Pd 0.10 -2.47 0.29; Pd -1.79 -0.96 2.43; Pd 2.18 0.38 -2.54; Pd 2.40 2.36 0.93; Pd 1.83 -2.31 -1.88; Pd -2.46 -2.25 -1.23"}, "host_atoms_displaced_over_1_Å_at_the_start": {}, "rise_in_the_cell's_pressure_on_insertion_GPa": 0.74, "estimated_change_at_a_relaxed_volume_eV": {"solution_energy": -0.02, "barrier": -0.01}, "at_the_top": {"neighbours": {"Pd": {"count": 6, "shortest_Å": 1.97, "mean_Å": 2.16}}, "charge_e": 0.44, "volume_Å³": 6.3, "moment_μB": 0.0, "atoms_near": "Pd -1.71 0.06 -0.99; Pd 1.11 0.58 1.54; Pd 0.64 -1.68 -0.99; Pd 0.97 1.14 -1.45; Pd -1.00 -1.50 1.33; Pd -0.87 2.48 0.19; Si -0.53 -0.16 3.14; Pd 2.18 -2.04 1.19; Pd 3.07 -0.46 -0.82; Pd 0.38 -0.88 -3.45; Pd -1.66 -2.92 -1.30"}, "moving_most_across_the_top": "the guest", "at_the_end": {"neighbours": {"Pd": {"count": 6, "shortest_Å": 2.06, "mean_Å": 2.17}}, "charge_e": 0.29, "volume_Å³": 6.7, "moment_μB": 0.0}, "jump_Å": 2.82, "neighbours_left_behind": 5, "other_atoms_that_moved_over_1_Å": ["Pd 1.1"], "band": [[0.0, 0.0], [0.4, 0.2], [1.2, 0.2], [1.5, 0.22], [1.8, 0.35], [2.1, 0.2], [2.4, -0.04], [2.6, -0.15], [2.8, -0.16]], "other_bands'_tops_eV": ["0.35", "0.42", "0.46", "0.78", "0.46 (unfinished)"], "moved_with_spin": false, "rise_in_the_cell's_pressure_from_start_to_top_GPa": 0.27}}, {"cell": 3, "solution_energy_eV": {"r²SCAN": -0.19, "PBEsol": -0.49, "RPBE": -0.22}, "barrier_eV": {"r²SCAN": 0.65, "PBEsol": 0.69, "RPBE": 0.63}, "top_over_the_element_eV": {"r²SCAN": 0.46, "PBEsol": 0.19, "RPBE": 0.41}, "end_over_start_eV": {"r²SCAN": -0.26, "PBEsol": -0.18, "RPBE": -0.25}, "log10_of_the_hop's_rate_per_s": {"100 °C": {"r²SCAN": 4.2, "PBEsol": 3.6, "RPBE": 4.4, "spread": 0.8}, "400 °C": {"r²SCAN": 8.3, "PBEsol": 8.0, "RPBE": 8.4, "spread": 0.4}}, "in_r²SCAN": {"start's_distance_from_the_void_Å": 0.3, "at_the_start": {"neighbours": {"Pd": {"count": 6, "shortest_Å": 2.07, "mean_Å": 2.15}}, "charge_e": 0.35, "volume_Å³": 6.2, "moment_μB": 0.0, "atoms_near": "Pd 1.80 -0.81 -0.63; Pd 0.26 1.32 -1.62; Pd -0.77 -1.25 1.52; Pd -1.76 -0.64 -0.99; Pd -1.35 1.43 0.85; Pd 1.32 0.75 1.80; Si -0.10 -2.39 -0.66; Si 0.90 2.66 0.40; Pd 0.02 -1.23 -2.87; Si -0.96 0.75 3.18; Pd 2.94 1.85 -0.37; Pd -2.49 2.04 -1.60"}, "host_atoms_displaced_over_1_Å_at_the_start": {}, "rise_in_the_cell's_pressure_on_insertion_GPa": 0.58, "estimated_change_at_a_relaxed_volume_eV": {"solution_energy": -0.01, "barrier": 0.0}, "at_the_top": {"neighbours": {"Pd": {"count": 4, "shortest_Å": 1.98, "mean_Å": 2.05}, "Si": {"count": 1, "shortest_Å": 2.36, "mean_Å": 2.36}}, "charge_e": 0.44, "volume_Å³": 6.6, "moment_μB": 0.0, "atoms_near": "Pd 1.31 -0.48 -1.39; Pd -1.54 -0.71 1.09; Pd 0.51 1.39 1.43; Pd -0.47 1.61 -1.37; Si -0.91 -1.87 -1.11; Pd 2.46 -0.75 1.17; Pd 0.47 -2.72 0.61; Pd -2.53 -0.17 -1.42; Pd -2.39 1.92 0.61; Pd 0.43 -1.04 2.95; Pd 2.21 2.28 -0.77; Si 0.24 3.40 0.04; Pd -0.71 -0.77 -3.29; Si -1.76 1.31 2.81"}, "moving_most_across_the_top": "the guest", "at_the_end": {"neighbours": {"Pd": {"count": 6, "shortest_Å": 2.05, "mean_Å": 2.1}}, "charge_e": 0.37, "volume_Å³": 5.9, "moment_μB": 0.0}, "jump_Å": 2.21, "neighbours_left_behind": 3, "other_atoms_that_moved_over_1_Å": [], "band": [[0.0, 0.0], [0.1, 0.11], [0.5], [1.0, 0.64], [1.6, 0.3], [2.0, -0.07], [2.2, -0.25], [2.2, -0.32]], "other_bands'_tops_eV": ["0.64", "0.64", "0.67", "0.90 (unfinished)", "0.90 (unfinished)"], "moved_with_spin": false, "rise_in_the_cell's_pressure_from_start_to_top_GPa": 0.08}}, {"cell": 3, "solution_energy_eV": {"r²SCAN": -0.18, "PBEsol": -0.42, "RPBE": -0.19}, "barrier_eV": {"r²SCAN": 0.76, "PBEsol": 0.82, "RPBE": 0.72}, "top_over_the_element_eV": {"r²SCAN": 0.58, "PBEsol": 0.4, "RPBE": 0.53}, "end_over_start_eV": {"r²SCAN": 0.64, "PBEsol": 0.65, "RPBE": 0.6}, "log10_of_the_hop's_rate_per_s": {"100 °C": {"r²SCAN": 2.7, "PBEsol": 1.8, "RPBE": 3.1, "spread": 1.3}, "400 °C": {"r²SCAN": 7.5, "PBEsol": 7.0, "RPBE": 7.7, "spread": 0.7}}, "in_r²SCAN": {"start's_distance_from_the_void_Å": 3.7, "at_the_start": {"neighbours": {"Pd": {"count": 7, "shortest_Å": 2.0, "mean_Å": 2.22}}, "charge_e": 0.34, "volume_Å³": 6.3, "moment_μB": 0.0, "atoms_near": "Pd 0.41 -1.07 -1.64; Pd 0.14 1.69 1.14; Pd -1.41 -0.59 1.51; Pd -1.91 0.33 -1.02; Pd 1.07 -1.71 0.99; Pd 2.33 0.44 -0.28; Pd 0.24 1.78 -1.73; Pd -1.34 -2.62 -0.18; Pd 0.71 -0.20 3.35; Pd -1.79 3.08 -0.34"}, "host_atoms_displaced_over_1_Å_at_the_start": {"Pd": 7, "Si": 4}, "rise_in_the_cell's_pressure_on_insertion_GPa": 0.69, "estimated_change_at_a_relaxed_volume_eV": {"solution_energy": -0.02, "barrier": -0.01}, "at_the_top": {"neighbours": {"Pd": {"count": 6, "shortest_Å": 1.94, "mean_Å": 2.18}}, "charge_e": 0.53, "volume_Å³": 5.9, "moment_μB": 0.0, "atoms_near": "Pd 1.55 0.33 -1.12; Pd -0.91 1.67 -0.60; Pd 0.24 -1.93 0.51; Pd -0.53 0.31 1.96; Pd -2.25 -0.67 -0.47; Pd 2.18 -0.34 1.50; Pd -0.39 -1.18 -2.47; Si -2.63 1.32 1.17; Pd 1.15 2.62 1.38; Si -1.10 -2.19 2.48; Si -0.46 -3.24 -1.37; Pd 1.29 3.04 -1.41"}, "moving_most_across_the_top": "the guest", "at_the_end": {"neighbours": {"Pd": {"count": 6, "shortest_Å": 1.99, "mean_Å": 2.11}}, "charge_e": 0.43, "volume_Å³": 5.9, "moment_μB": 0.0}, "jump_Å": 2.24, "neighbours_left_behind": 4, "other_atoms_that_moved_over_1_Å": ["Pd 1.0"], "band": [[0.0, 0.0], [0.2, 0.04], [0.3, 0.11], [0.3, 0.15], [0.3, 0.12], [0.6, 0.19], [1.2, 0.59], [1.7, 0.81], [2.0, 0.75], [2.2, 0.68]], "other_bands'_tops_eV": ["0.81", "0.82", "0.69 (to no well)", "0.97 (unfinished)", "0.98 (unfinished)", "1.10 (unfinished)"], "moved_with_spin": false, "rise_in_the_cell's_pressure_from_start_to_top_GPa": 0.26}}], "run_times": ["a search for paths on the learned potential PET-MAD-S 1.6 (101 atoms): 2,366 s on 16 vCPUs (AMD EPYC).", "r²SCAN relaxations and elastic bands in our DFT code, for a guest in a void, 17 runs (101 atoms): 29 to 106 s each on one H100.", "searches for saddles and their ends with a learned potential, and not DFT, 8 runs (101 atoms): 28 to 79 s each on one shared H100.", "a search for paths on the learned potential PET-MAD-S 1.6, 3 runs (101 atoms): 930 to 1,710 s each on 4 vCPUs (AMD EPYC, Intel Xeon).", "searches for lower electronic states, and single points in r²SCAN, PBEsol and RPBE, in our DFT code, 7 runs (100 to 101 atoms): 33 to 96 s each on one H100.", "r²SCAN relaxation of an element's crystal in our DFT code (12 atoms): 8 s on 8 vCPUs (AMD EPYC).", "PBEsol relaxation of an element's crystal in our DFT code (12 atoms): 7 s on 8 vCPUs (AMD EPYC).", "RPBE relaxation of an element's crystal in our DFT code (12 atoms): 7 s on 8 vCPUs (AMD EPYC).", "searches for lower electronic states, and single points in r²SCAN, PBEsol and RPBE, in our DFT code, 2 runs (100 atoms): 31 to 34 s each on one H200."]}